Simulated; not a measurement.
{"series": "Impurities in place of the oxide's cation in the middle of the oxide, in a stack of amorphous Al₂O₃ between Mo(110) electrodes, by the element", "what_changes": "the element", "about": "These values are gathered from the members' own records, and the series may have further members that aren't given here. A pair of members is compared in the methods that have both. The methods disagree on it if two put it in opposite orders, each by more than any stated margin, and it's otherwise too close to tell if one is within that margin. Signs are counted likewise. A percentage is null where the mean size is within the margin. Agreement between methods doesn't show that they're right.", "quantities": [{"quantity": "the formation energy at the electrode's Fermi level, with atoms from their elements, in eV", "methods_and_checks": ["Plane-wave PAW DFT, with waves that fade out about a cutoff of 510 eV and end at 561, a shifted 2×2×1 k-mesh and 0.2 eV of Gaussian smearing, extrapolated to none. The meta-GGA r²SCAN relaxed all the atoms, and so did the screened hybrid HSE06 for a defect that was put over 3.5 Å into the oxide. The other values, with the meta-GGA LAK's and the GGA PBEsol's, are single points on r²SCAN's structures. Each functional's last run had a search for lower electronic states, and a free spin unless a note says otherwise. A hybrid gives the oxide the widest gap of these, and is the least suited to the metal. Against 10 measured barriers for electrons, in stacks with stoichiometric interfaces, HSE06 was 1.34 eV off on average (42% of their size), mostly too low. That failed our check, as it did no better between like cases than predicting no change. Against 8 measured barriers for electrons, in stacks with oxidised interfaces, HSE06 was 0.80 eV off on average (25% of their size), mostly too low. That failed our check, as it did no better between like cases than predicting no change. A defect's shift of the barrier had the measured sign in 9 of 9 cases in HSE06, as a median over sites, though 7 of those medians were under 0.1 eV. No formation energy or size of a shift was checked. The cell is neutral, so any charge on the defect comes from the electrodes, whose Fermi level sets it. Every value is for this cell's 8.9 × 10¹³ defects per cm², with no correction to a lone defect. Inside the oxide that density favours smaller charges, lowers a positive defect's levels and raises a negative one's. No value has vibrations or temperature. The site lies 8.8 Å from the electrode's outer plane at interface 1, in the amorphous Al₂O₃, where Al225 had four O."], "members": [{"member": "La", "note": "Its charge state is 0 in HSE06. In HSE06 and r²SCAN the bonding also changed over 5 Å from the defect (O126–Al136, Mo80–Al136, O93–Al129 and O126–Al228), which is particular to this model, and the bands' shifts include that dipole. So the bands' shifts may include about that much of the stack's own rearrangement.", "HSE06": -1.43, "LAK": -1.57, "r²SCAN": -1.53}, {"member": "Mo", "note": "Its charge state is +1 in HSE06 and 0 in LAK and r²SCAN. In r²SCAN the bonding also changed over 5 Å from the defect (O94–Al141), which is particular to this model, and the bands' shifts include that dipole. In HSE06 charge 0 is only 0.06 eV higher. In r²SCAN charge +1 is only 0.10 eV higher, and may well be the lower for a lone defect. By a continuum model that is good to about a factor of two, with a charge of +1 its periodic copies raise the formation energy by roughly 0.1 eV, against a lone defect's between the same electrodes.", "HSE06": 4.56, "LAK": 4.19, "r²SCAN": 4.77}], "agreement": {"margin": 0.05, "all methods": {"on_each_member's_sign": {"agree": 2, "disagree": 0}, "on_each_pair's_order": {"agree": 1, "disagree": 0}}, "LAK against HSE06": {"on_each_member's_sign": {"agree": 2, "disagree": 0}, "on_each_pair's_order": {"agree": 1, "disagree": 0}, "mean_difference": -0.255, "mean_absolute_difference_as_percent_of_the_mean_size": 8.5, "mean_absolute_difference_in_changes_between_members_as_percent_of_their_mean_size": 3.8}, "r²SCAN against HSE06": {"on_each_member's_sign": {"agree": 2, "disagree": 0}, "on_each_pair's_order": {"agree": 1, "disagree": 0}, "mean_difference": 0.055, "mean_absolute_difference_as_percent_of_the_mean_size": 5.2, "mean_absolute_difference_in_changes_between_members_as_percent_of_their_mean_size": 5.2}}}]}